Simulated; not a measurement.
{"formula": "Fe4Co", "space_group": "I4/mmm", "property": "plasma frequency and Fermi velocity", "method": {"name": "r²SCAN", "program": "The DFT code and BoltzTraP2 26.3.1", "known_error": "In our tests on 28 metals, its plasma frequencies missed the measured ones by 13% in the median and were mostly too high, most of all in the magnets Fe and FeSn, at 1.7 and 2.6 times the measured."}, "notes": ["BoltzTraP2 interpolated the bands from 302 irreducible k-points. The sums over the Fermi surface are at 300 K, without spin–orbit coupling. The plasma frequency is Drude's, unscreened. All electrons are taken to have one mean free path λ, which isn't calculated. Correlations that make electrons heavier are left out.", "These are the figures of the magnetic order that is given, and can change much with that order.", "The remaining notes are on the crystal's structure and ground state.", "r²SCAN can give a metal moments that are too large, or that the real one lacks, and can choose the wrong order."], "structure": {"cell": {"a": 2.835, "c": 14.357}, "sites": [["Fe", "4e", 0, 0, 0.2003], ["Fe", "4e", 0, 0, 0.4022], ["Co", "2a", 0, 0, 0]], "relaxed_in": "r²SCAN", "starting_structure": "a calculated one from the Alexandria database"}, "values": {"plasma_frequency_eV": 5.95, "rms_fermi_velocity_1e5_m_per_s": 6.22, "resistivity_times_mean_free_path_1e-16_ohm_m2": 10.6, "lowest_plasma_frequency_eV": 5.87, "highest_plasma_frequency_eV": 6.13, "resistivity_times_mean_free_path_along_best_axis_1e-16_ohm_m2": 9.79, "resistivity_times_mean_free_path_along_worst_axis_1e-16_ohm_m2": 12.6, "spin_polarisation_of_current_percent": 58}, "ground_state": {"method": "r²SCAN", "program": "dft", "energy_above_hull_meV_per_atom": 0, "magnetic_order": "ferromagnetic"}, "notes_on_the_results": {"notes": ["The plasma frequency is 5.87 eV in the ab plane and 6.13 along c, with a root mean square of 5.95.", "The resistivity times λ is 9.79 × 10⁻¹⁶ Ω m² in the ab plane and 12.6 along c, with a harmonic mean of 10.6.", "The mean plasma frequency is 5.30 eV for the majority spin and 2.72 eV for the minority spin, which add in squares. In these sums the two spins have 0.13 and 0.28 states per eV and atom, with root-mean-square velocities of 9.94 and 3.42 × 10⁵ m/s. With one relaxation time, the current's spin polarisation is 58%, in favour of the majority spin."]}, "run_times": {"this_property": ["r²SCAN single point with band energies (5 atoms, 1,600 k-points, bands at 157 k-points, spin-polarised): 19 s on 4 vCPUs (AMD EPYC).", "r²SCAN single point with band energies, 2 runs (5 atoms, 1,600 k-points, spin-polarised): 9 s (bands at 302 k-points) and 10 s (bands at 320 k-points) on 16 vCPUs (AMD EPYC).", "BoltzTraP2, band interpolation and Boltzmann transport, 2 runs (5 atoms, 11 bands): 22 s (157 irreducible k-points) and 22 s (302 irreducible k-points) on 4 vCPUs (Intel Xeon).", "Together these used 9.3 vCPU-minutes."]}}